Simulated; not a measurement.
{"formula": "Cs2RbVOF5", "space_group": "I4mm", "property": "Bader charges", "method": {"name": "r²SCAN+U (U = 1 eV on V), with Bader's analysis of the density", "program": "our DFT code", "known_error": "In our tests on over 100 crystals, our DFT code's and VASP's mean charges of an element differed by 0.01 e in the median, and by about 0.3 e at most, in perchlorates, where our DFT code's match a calculation with all the electrons."}, "notes": ["A Bader charge is not an oxidation state: in a salt it's usually smaller, and in an alloy it also counts how the atoms share the space.", "Our own script averages the atoms' charges, and gives any maximum of the density on a bond between two like atoms of a non-metal or metalloid to those atoms.", "The remaining notes are on the crystal's structure and ground state.", "In our tests on five chlorides and bromides, the gap in r²SCAN with a U was up to 1.5 eV too narrow. We have tested no fluoride, whose gap may be several eV too narrow.", "r²SCAN+U can choose the wrong magnetic order, or give one to a crystal that really has none.", "A U can give moments to a compound with one d electron that really has none, as it does the metal SrVO₃, and VO₂, whose ions really pair."], "caution": "The crystal's structure or ground state is in some doubt; see the notes after the results.", "values": {"mean_charges_e": {"Cs": 0.92, "Rb": 0.9, "V": 2.28, "O": -1.01, "F": -0.8}, "mean_basin_volumes_Å3": {"Cs": 34.9, "Rb": 23.4, "V": 6.9, "O": 16.7, "F": 15.4}}, "structure": {"cell": {"a": 6.515, "c": 9.13}, "sites": [["Cs", "4b", 0, 0.5, 0], ["Rb", "2a", 0, 0, 0.2497], ["V", "2a", 0, 0, 0.7626], ["O", "2a", 0, 0, 0.9427], ["F", "2a", 0, 0, 0.541], ["F", "8c", 0.2097, 0.2097, 0.7395]], "relaxed_in": "r²SCAN+U (U = 1 eV on V)", "starting_structure": "a calculated one from the Open Quantum Materials Database"}, "ground_state": {"method": "r²SCAN+U", "program": "our DFT code", "energy_above_hull_meV_per_atom": 0, "magnetic_order": "ferromagnetic", "kind_of_order_is_decided_in_this_method": false}, "notes_on_the_results": {"notes": ["The remaining notes are on the crystal's structure and ground state.", "The magnetic order is undecided, since the lowest states are too close to rank with confidence.", "The gap depends on the order: in r²SCAN+U and on the same k-points, another state, with opposed spins and no net moment, has a gap that is 0.08 eV wider."]}, "run_times": {"this_property": ["Our DFT code, r²SCAN+U single point with Bader charges (10 atoms, 192 k-points, spin-polarised): 60 s on 4 vCPUs (Intel Xeon)."]}}